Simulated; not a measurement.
{"formula": "In4Se3", "space_group": "Pnnm", "property": "the elastic constants, and the bulk, shear and Young's moduli, in a hybrid", "method": {"name": "small strains in a hybrid, starting from the crystal as relaxed in r²SCAN0", "program": "dft", "run_in": "r²SCAN0", "as_run": ["The DFT code strained the relaxed crystal in r²SCAN0. Its stresses are corrected for a coarse k-mesh by runs of r²SCAN."], "by_quantity": ["bulk modulus: r²SCAN0, Hill's mean"], "in_general": "The crystal is strained slightly along each independent direction, in the hybrid that relaxed it and its own magnetic order. Each cell's atoms are relaxed on a coarse k-mesh, and r²SCAN's change of stress on a fine one corrects for that, except in a magnetic or correlated insulator, or where a strain nearly closes r²SCAN's gap. The moduli are Hill's means at 0 K. The DFT code relaxes the crystal and each strained cell's atoms, and gives the stresses. Our own scripts combine them and fit the constants."}, "notes": ["The DFT code strained the relaxed crystal in r²SCAN0. Its stresses are corrected for a coarse k-mesh by runs of r²SCAN."], "values": {"bulk_modulus_in_GPa": 27, "shear_modulus_in_GPa": 17, "Young's_modulus_in_GPa": 42}, "structure": {"cell": {"a": 12.444, "b": 15.82, "c": 4.064}, "sites": [["In", "4g", 0.033, 0.1921, 0], ["In", "4g", 0.1108, 0.4266, 0], ["In", "4g", 0.1459, 0.0419, 0], ["In", "4g", 0.1556, 0.7121, 0], ["Se", "4g", 0.3445, 0.4374, 0], ["Se", "4g", 0.3487, 0.103, 0], ["Se", "4g", 0.3532, 0.7725, 0]], "relaxed_in": "r²SCAN0", "starting_structure": "a calculated one from the Materials Project"}, "notes_on_the_results": {"notes": ["Elastic constants in GPa (atoms relaxed under strains of about 1%, x along a and y in the plane of a and b): C₁₁ = 62.9, C₁₂ = 13.3, C₁₃ = 15.0, C₂₂ = 29.0, C₂₃ = 23.9, C₃₃ = 66.6, C₄₄ = 21.6, C₅₅ = 16.3, C₆₆ = 18.3.", "A polycrystal, by Hill's mean: bulk modulus 27.1 GPa, shear modulus 17.0 GPa, Young's modulus 42.3 GPa, Poisson's ratio 0.24.", "Held at r²SCAN0's lattice and not its own, and with its atoms relaxed, r²SCAN gives a bulk modulus of 27.5 GPa and a shear modulus of 16.1 GPa."]}, "run_times": {"this_calculation": ["r²SCAN relaxation in a fixed cell for the elastic constants, 7 runs (28 atoms, 64 k-points): from 2.1 min to 3.2 min (both of those: 7 steps) on 16 vCPUs (AMD EPYC), summing to 18 min.", "r²SCAN0 relaxation in a fixed cell for the elastic constants, 6 runs (28 atoms, 4 k-points): from 47 s (5 steps) to 3.5 min (6 steps) on 16 vCPUs (AMD EPYC), summing to 8.5 min.", "r²SCAN single point for the elastic constants, 6 runs (28 atoms, 4 k-points): 8 to 12 s each on 4 vCPUs (AMD EPYC), summing to 59 s.", "r²SCAN single point for the elastic constants, 6 runs (28 atoms, 64 k-points): 17 to 24 s each on 16 vCPUs (AMD EPYC), summing to 2.1 min.", "Together these used 7.7 vCPU-hours."]}}